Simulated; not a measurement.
{"step": "cyclo[CH(O)CH2CH2CHCHCH2CH2CH]* → cyclo[CCH2CH2CH(O)CHCH2CH2CH]* + H*", "face": "Rh(111)", "about": "Part of a network of reactions for the thermal atomic layer deposition of Rh on itself. The slab was cut from the crystal at rev-vdW-DF2's lattice (a = 3.811 Å), and is 6.6 Å thick, with its lowest 50% of atoms held. In rev-vdW-DF2's tests of this slab with Cl, CO and an adatom, a finer k-mesh than the energies' moved an energy of adsorption by up to 0.01 eV (0.6%), a wider cell (where the site was the same) by 0.04 eV (2.1%), and more held layers by 0.06 eV (3.0%), where the percentages are of those energies' mean size. The clean slab has no moment in rev-vdW-DF2, but r²SCAN+rVV10 has a magnetic state that is 3 meV an atom lower, which isn't used.", "method": "Plane-wave PAW DFT in our DFT code. rev-vdW-DF2 made the structures and vibrations, from starts that learned potentials proposed, and r²SCAN+rVV10, optB88-vdW and RPBE are single points on those structures. optB88-vdW is close kin to rev-vdW-DF2, so their agreement shows little, and RPBE has no dispersion, so it binds large fragments too weakly. A star marks what is adsorbed. Each fragment is alone in its cell on a clean face, where a film that grows is crowded and rough. Energies are electronic, with no zero-point energy unless they say so. The slab is Rh64, with its lowest 32 atoms held, in a cell of 1.01 nm² by 25 Å, with a dipole correction. Its k-mesh is 2×2 shifted for structures and 3×3 shifted for energies, which are extrapolated from a Gaussian smearing of 0.2 eV. Each energy had a search for lower electronic states. rev-vdW-DF2's also tested for a magnet, and the other methods have spin only where it found one. Wavenumbers are with the slab held still, so by the reduced mass the stretch of a bond to one of its atoms is too low, by up to about half where that atom is much the lighter. Reactants and products are each at their lowest found, and apart, from runs that aren't among those timed here. Atoms count as bonded within 1.22 times the sum of their covalent radii plus 0.1 Å, and hollows of different stacking aren't told apart.", "search": "The learned potential PET-MAD began 18 scans and 40 guesses with the bonds half made, and refined the lowest, which it also tried at 24 other places. Another learned potential climbed from 32 copies of the lowest tops. DFT tried 4 of the lowest paths, and a lower one may exist. Moves between sites and conformers are taken to be faster than the step. One calculator jumped between all these structures, which is the likely cause of any warning on its trajectory's energy.", "known_errors": ["Against 15 barriers of small molecules on Ru, Rh, Ir and NiAl, derived from measurements (three are those of functionals that match molecular beams, one of them RPBE), the mean absolute error was 0.41 eV (46% of the mean size) in rev-vdW-DF2, 0.50 (55%) in r²SCAN+rVV10, 0.35 (39%) in optB88-vdW and 0.16 (18%) in RPBE. On average rev-vdW-DF2 put the 7 from the gas 0.56 eV (77%) too low, the 5 splittings on the surface 0.29 eV (31%) too low and the 3 recombinations 0.28 eV (22%) too high. In rev-vdW-DF2, 29 differences between them of over 0.2 eV (0.87 on average) were 58% off, and 86% had the right sign. So rev-vdW-DF2 missed our pass mark (0.2 eV and 25%, with differences under 50% off and 85% right in sign). RPBE met it. Trends between faces are barely tested. No measured case had a halogen, a precursor or a large ligand, or was on Mo or a silicide.", "A random 162 steps were searched again on PET-MAD alone, about three times as hard and from another seed. In rev-vdW-DF2 its top was over 0.1 eV lower (about 14% of a typical barrier) in 24, and that much higher in 11. Only 10 of the lower ones were converged saddles that lead to the products, and those were at most 0.5 eV lower.", "As a test of the program alone, VASP made r²SCAN+rVV10 single points on the same structures for 1099 steps of smaller fragments without spin. Its barriers differed from our DFT code's by a mean 0.004 eV (0.6% of their mean size), and by at most 0.03."], "outcome": "The top is a saddle that was converged on DFT's forces, with a negative curvature along its mode. DFT relaxations from its two sides gave the structures before and after it. Those could stop at 0.05 eV/Å, so either may be a shelf and no true minimum.", "top_above_the_reactants_eV": {"rev-vdW-DF2": 0.28, "r²SCAN+rVV10": 0.29, "optB88-vdW": 0.46, "RPBE": 0.46, "range": "0.18 eV, 48% of their mean size (0.18 eV without RPBE)"}, "reaction_energy_eV": {"rev-vdW-DF2": -0.45, "r²SCAN+rVV10": -0.49, "optB88-vdW": -0.27, "RPBE": -0.24, "range": "0.25 eV, 69% of their mean size (0.22 eV without RPBE)", "signs": "agree"}, "rates": {"about": "By transition-state theory, at kT/h over the highest in free energy of the top and the two sides, with no tunnelling, diffusion or count of equivalent paths. Where two fragments meet, a constant is per site, and is to be multiplied by both coverages. The adsorbate's atoms vibrate harmonically on a rigid slab, with imaginary modes and those under 50 cm⁻¹ raised to that, which understates the entropy of what is loosely bound.", "°C": [200, 300, 400], "forward": {"rev-vdW-DF2_zero_point_change_to_the_top_eV": -0.2, "rev-vdW-DF2_prefactor_over_the_top_at_300_°C_per_s": "4.3e+12", "log10_rate_constant_per_s": {"rev-vdW-DF2": [11.7, 11.9, 12.1], "r²SCAN+rVV10": [11.7, 11.9, 12.1], "optB88-vdW": [9.9, 10.4, 10.8], "RPBE": [9.8, 10.4, 10.8], "range": [1.9, 1.5, 1.3], "range_without_RPBE": [1.8, 1.5, 1.3]}}, "backward": {"rev-vdW-DF2_zero_point_change_to_the_top_eV": 0.01, "rev-vdW-DF2_prefactor_over_the_top_at_300_°C_per_s": "1.0e+13", "log10_rate_constant_per_s": {"rev-vdW-DF2": [5.0, 6.5, 7.5], "r²SCAN+rVV10": [4.6, 6.1, 7.2], "optB88-vdW": [5.1, 6.5, 7.5], "RPBE": [5.3, 6.7, 7.7], "range": [0.7, 0.6, 0.5], "range_without_RPBE": [0.5, 0.4, 0.3]}}}, "in_rev-vdW-DF2": {"apart": {"cyclo[CH(O)CH2CH2CHCHCH2CH2CH]*": "O to 2 Rh; C to 1 Rh (×3)", "H*": "H to 3 Rh", "cyclo[CCH2CH2CH(O)CHCH2CH2CH]*": "O to 1 Rh; C to 2 Rh (×2); H to 1 Rh; C to 1 Rh"}, "along_the_path": {"before": {"eV_against_the_top_on_the_structures_mesh": -0.06, "parting_C14–H15_Å": 1.21, "bonded": "O to 1 Rh; C to 2 Rh (×2); H to 1 Rh (×2); C to 1 Rh"}, "top": {"eV_against_the_top_on_the_structures_mesh": 0.0, "parting_C14–H15_Å": 1.47, "bonded": "O to 1 Rh; C to 2 Rh (×2); H to 1 Rh (×2); C to 1 Rh"}, "after": {"eV_against_the_top_on_the_structures_mesh": -0.71, "parting_C14–H15_Å": 2.87, "bonded": "O to 1 Rh; C to 2 Rh (×2); H to 1 Rh; C to 1 Rh; H to 3 Rh"}}, "at_the_top": {"bonds_to_the_slab_Å": {"O1–Rh(s)": [1.98], "C4–Rh(s)": [2.13, 2.35], "H5–Rh(s)": [1.77], "C12–Rh(s)": [2.13], "C14–Rh(s)": [2.12, 2.14], "H15–Rh(s)": [1.62]}, "own_bonds_Å": {"O1–C2": 1.41, "C2–C4": 1.53, "C4–H5": 1.2, "C4–C6": 1.54, "C6–C9": 1.54, "C9–C12": 1.52, "C12–C14": 1.48, "C14–C16": 1.53, "C2–C19": 1.53, "C16–C19": 1.53}, "bader_charge_e": -0.64, "bader_charges_e": {"O1": -0.94, "C2": 0.55, "C4": -0.16, "C6": 0.02, "C9": 0.05, "C12": -0.08, "C14": -0.19, "C16": 0.04, "C19": 0.04}, "work_function_eV": {"clean": 5.43, "with_it": 4.29}, "d_band_centre_of_the_bonded_atoms_when_clean_eV": -1.77, "largest_move_of_a_slab_atom_Å": 0.27, "wavenumbers_cm-1": "660i 87 108 138 184 206 240 259 287 324 331 399 422 457 502 514 589 617 653 678 760 785 793 827 850 888 920 944 955 988 1021 1026 1083 1086 1129 1161 1169 1180 1202 1236 1248 1260 1282 1295 1318 1322 1392 1404 1411 1437 1538 1937 1939 2625 2772 2796 2873 2884 2886 2896 2952 2958 2987", "structure_Å": "O1 0.00 0.00 2.05; C2 1.09 0.50 2.79; H3 0.66 1.23 3.52; C4 2.11 1.26 1.94; H5 1.50 2.28 1.78; C6 3.34 1.82 2.68; H7 3.78 2.64 2.06; H8 3.00 2.35 3.59; C9 4.48 0.86 3.06; H10 5.41 1.44 3.14; H11 4.30 0.44 4.07; C12 4.71 -0.32 2.13; H13 5.59 -0.91 2.47; C14 3.54 -1.16 1.79; H15 4.16 -2.49 1.67; C16 2.51 -1.66 2.82; H17 1.79 -2.32 2.30; H18 3.04 -2.32 3.54; C19 1.73 -0.61 3.62; H20 0.93 -1.13 4.17; H21 2.37 -0.14 4.39; Rh(s) -0.06 0.01 0.07; Rh(s) 2.67 0.06 0.27; Rh(s) 1.31 2.37 0.02; Rh(s) 5.36 0.07 0.13; Rh(s) 4.00 -2.29 0.07"}}, "run_times": ["a search for a fragment's poses with the learned potential PET-MAD (85 atoms): 544 s on 16 vCPUs (AMD EPYC).", "a search for a step's saddles with the learned potential PET-MAD (85 atoms): 874 s on 16 vCPUs (Intel Xeon).", "rev-vdW-DF2 search for a saddle and its ends in our DFT code, with the learned potential PET-MAD choosing the steps, 2 runs (85 atoms): 395 to 2,532 s each on 16 vCPUs (AMD EPYC, Intel Xeon).", "rev-vdW-DF2 relaxation of a slab in our DFT code (64 atoms): 27 s on 16 vCPUs (AMD EPYC).", "rev-vdW-DF2 single point on a slab in our DFT code, with a search for lower electronic states, 3 runs (64 to 85 atoms): 18 to 436 s each on 16 vCPUs (AMD EPYC, Intel Xeon).", "r²SCAN+rVV10 single point on a slab in our DFT code, with a search for lower electronic states, 2 runs (64 to 85 atoms): 101 to 337 s each on 16 vCPUs (AMD EPYC, Intel Xeon).", "optB88-vdW single point on a slab in our DFT code, with a search for lower electronic states, 2 runs (64 to 85 atoms): 40 to 57 s each on 16 vCPUs (AMD EPYC).", "RPBE single point on a slab in our DFT code, with a search for lower electronic states, 2 runs (64 to 85 atoms): 29 to 53 s each on 16 vCPUs (AMD EPYC).", "searches for saddles and their ends with a learned potential, and not DFT (85 atoms): 17 s on one shared H100.", "rev-vdW-DF2 force constants of an adsorbate by finite differences in our DFT code, 4 runs (85 atoms): 467 to 2,934 s each on 16 vCPUs (AMD EPYC, Intel Xeon)."]}